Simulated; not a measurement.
{"formula": "Si19Te8", "space_group": "R3c", "property": "elastic stiffness", "method": {"name": "r²SCAN, from the stresses under small strains with the atoms relaxed, at 0 K", "program": "dft", "known_error": "In our tests of r²SCAN on semiconductors and insulators without moments, the bulk modulus was typically 6% from the measured one (167 crystals), and the shear modulus 4%, mostly too high (57)."}, "notes": ["The values leave out spin–orbit coupling."], "caution": "Some of these results are doubtful; see the notes after them.", "structure": {"cell": {"a": 14.855, "c": 18.418}, "sites": [["Si", "6a", 0, 0, 0], ["Si", "18b", 0.0089, 0.2475, 0.3937], ["Si", "18b", 0.0583, 0.4876, 0.7486], ["Si", "18b", 0.0887, 0.1819, 0.4748], ["Si", "18b", 0.1063, 0.5477, 0.366], ["Si", "18b", 0.1531, 0.4189, 0.3789], ["Si", "18b", 0.1765, 0.4875, 0.947], ["Te", "6a", 0, 0, 0.1409], ["Te", "6a", 0, 0, 0.3292], ["Te", "18b", 0.0868, 0.4113, 0.5638], ["Te", "18b", 0.2028, 0.4182, 0.7474]], "relaxed_in": "r²SCAN", "starting_structure": "a calculated one from the Alexandria database"}, "values": {"bulk_modulus_GPa": null, "shear_modulus_GPa": null, "young_modulus_GPa": null, "poisson_ratio": null, "elastically_stable": null, "elastic_constants_GPa": null, "density_g_per_cm3": 4.4}, "ground_state": {"method": "r²SCAN", "program": "dft", "energy_above_hull_meV_per_atom": 109, "magnetic_order": "none"}, "notes_on_the_results": {"notes": ["A strain of about 1% moves atoms by up to 0.20 Å, too far for the stresses to be taken as linear in it, so there are no reliable elastic constants. The crystal is very soft along that motion, or unstable. Atoms of the site Si3, counting that element's sites in the structure's order, move furthest, one of them roughly along [120], under the strain ε₃ = +1%, ε₄ = +0.8%, ε₅ = −1.3% (x along a and y in the plane of a and b).", "A linear fit to the stresses all the same gives, in GPa, C₁₁ = 138, C₁₂ = 53.1, C₁₃ = 35.4, C₃₃ = 135, C₄₄ = 47.6, C₁₄ = 7.8 (atoms relaxed under strains of about 1%, x along a and y in the plane of a and b). Hill's mean of those gives a bulk modulus of 73.0 GPa and a shear modulus of 45.9 GPa. These numbers may be far off, and don't count as results.", "The remaining notes are on the crystal's structure and ground state.", "Without spin–orbit coupling, a narrow gap in r²SCAN of a compound of Sb, Te, Hg or Tl can be too wide as well as too narrow."]}, "run_times": {"this_property": ["r²SCAN relaxation in a fixed cell for the elastic constants, 4 runs (54 atoms, 3×3×3 k-mesh): from 2.1 min (8 steps) to 3.9 min (7 steps) on 16 vCPUs, summing to 12 min."]}}